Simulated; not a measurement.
{"formula": "Cu2ZnGeSe4", "space_group": "I-4", "property": "an insulator's band gap by Slater's half-occupation idea, a semilocal stand-in for GW", "method": {"name": "the DFT-1/2 method, starting from the crystal as relaxed in r²SCAN", "program": "VASP 6.6.1; Quantum ESPRESSO 7.5 for the free atoms' tabulated potentials", "run_in": "PBEsol-1/2", "in_general": "Ferreira, Marques and Teles's method (2008) adds to PBEsol the change in an atom's potential on losing half an electron, cut off to give the widest gap. It is self-consistent, without spin–orbit coupling. Against Tran and Blaha's measured gaps (2017), ours average 0.3 eV too wide for 32 semiconductors (at worst 1.0), and too narrow for five wide-gap oxides (0.5), seven wide-gap halides (1.0), and copper(I) oxide and halides (0.9). Quantum ESPRESSO's atomic code gives that change in the potential, and VASP the levels. Our own scripts trim the change, add it to the PAW data, choose the shells and radii, and find the band edges.", "caveats": ["The compounds of copper(I) that we compared with measurement have much Cu d at the top too. On average the gaps of three halides and an oxide came out 0.9 eV too narrow, and those of six chalcopyrites with S, Se or Te 0.3 eV.", "Its base functional and its rule for d shells were kept here partly because the alternatives overshot measured gaps further, and this crystal may have been among those compared."]}, "values": {"band_gap_in_PBEsol-1/2_in_eV": 0.74, "excess_of_the_least_direct_gap_over_the_band_gap_in_PBEsol-1/2_in_eV": 0}, "structure": {"cell": {"a": 5.599, "c": 11.109}, "sites": [["Cu", "2a", 0, 0, 0], ["Cu", "2c", 0, 0.5, 0.25], ["Zn", "2b", 0, 0, 0.5], ["Ge", "2d", 0, 0.5, 0.75], ["Se", "8g", 0.2462, 0.2452, 0.1256]], "relaxed_in": "r²SCAN", "starting_structure": "a calculated one from the Open Quantum Materials Database"}, "notes_on_the_results": {"notes": ["Band gap in PBEsol-1/2, by VASP, on the structure that r²SCAN gave: 0.74 eV, direct, at Γ.", "In plain PBEsol, the valence top's projection on the atoms' orbitals is 39% Se p and 36% Cu d. Half an electron was taken from each of Se 4p and Cu 3d.", "The radii were scanned on a coarser k-mesh, where plain PBEsol gives a gap of 0.05 eV. Each shell was scanned with the other kept shells corrected. With Se 4p's potential cut off at 1.68, 1.96 and 2.30 Å, the gap is 0.66, 0.73 and 0.64 eV, against 0.29 without it, so 1.94 Å was taken, at the peak of a curve through those. With Cu 3d's potential cut off at 1.01, 1.18 and 1.38 Å, the gap is 0.70, 0.73 and 0.70 eV, against 0.16 without it, so 1.19 Å was taken, at the peak of a curve through those.", "With the correction, the projection is 50% Cu d and 44% Se p at the valence top, and 31% Se p, 27% Ge s and 21% Se s at the conduction bottom. The compounds of copper(I) that we compared with measurement have much Cu d at the top too. On average the gaps of three halides and an oxide came out 0.9 eV too narrow, and those of six chalcopyrites with S, Se or Te 0.3 eV.", "Band gap in r²SCAN itself, by our DFT code in the ground state: 0.31 eV, direct, at Γ."]}, "run_times": {"this_calculation": ["VASP, PBEsol-1/2 ground state and band-edge search, with the coarser runs that choose the correction (8 atoms, 128 k-points): 4.7 min on 16 vCPUs (AMD EPYC)."]}}